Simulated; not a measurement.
{"formula": "Mn2O3", "space_group": "R-3", "property": "orbital make-up of the electronic states", "method": {"name": "r²SCAN+U (U = 1.7 eV on Mn), with Löwdin's projections of the states", "program": "our DFT code", "known_error": "In our tests on eleven compounds of Cr to Ni, VASP's U, which acts on other orbitals than our DFT code's, gave the d states 1 to 9 points more of the valence edge, in one made the lowest empty state another band's, and moved the d states' centre up by up to 0.4 eV and the anion's p down by up to 0.6 in the five where those were compared, while another choice of orbitals often changes a share by 10 to 60% of itself."}, "notes": ["Our DFT code projects the states on free atoms' orbitals, made orthogonal by Löwdin's method, and our own script averages over energy, so counts and shares are approximate.", "A shell's centre is the mean energy of the middle 80% of its filled states, over all its element's atoms, and its marks are the means around their 10% and 90% points. Its count includes its share of the bonds, so a formally empty shell has one too.", "What a shell has below the lowest energy that is counted, as in the 2s bands of N, O and F, is left out, so its count can be short.", "Energies are from the valence-band top, and states are counted down to −12 eV. A shell may have gaps between its marks, so its centre is a mean and needn't be a level. Weight in a distant band can pull a mark far out, and the centre too.", "The U lowers the filled states of the shell that it acts on and raises the empty ones, so these figures depend on its size.", "The shares of the highest filled and the lowest empty state are means over any states that are degenerate with them. Those within 0.3 eV can differ, since a flatter band nearby can outweigh that state.", "The rest of the states lies in shells that aren't named, such as most elements' outer s, or in no orbital, as between the atoms. Most metals' empty p shells aren't projected on, so their neighbours' counts and shares take in part of that weight.", "The remaining notes are on the crystal's structure and ground state.", "A real form can lie above another if it is made at high pressure or temperature. DFT can also misrank two forms, as r²SCAN puts rutile above anatase, and hcp Co above bcc.", "In our tests on oxides of divalent Mn or Ni, the gap in r²SCAN with a U was mostly too narrow, by up to 1.8 eV.", "r²SCAN+U can choose the wrong magnetic order, or give one to a crystal that really has none."], "caution": "The crystal's structure or ground state is in some doubt; see the notes after the results.", "structure": {"cell": {"a": 10.358, "c": 25.872}, "sites": [["Mn", "3a", 0, 0, 0], ["Mn", "3b", 0, 0, 0.5], ["Mn", "6c", 0, 0, 0.1125], ["Mn", "6c", 0, 0, 0.2659], ["Mn", "6c", 0, 0, 0.3847], ["Mn", "9d", 0.5, 0, 0.5], ["Mn", "9e", 0.5, 0, 0], ["Mn", "18f", 0.0013, 0.4986, 0.7516], ["Mn", "18f", 0.0108, 0.5044, 0.3735], ["Mn", "18f", 0.0186, 0.5063, 0.8727], ["O", "18f", 0.0087, 0.1512, 0.4302], ["O", "18f", 0.0124, 0.1546, 0.6601], ["O", "18f", 0.0125, 0.1648, 0.1487], ["O", "18f", 0.0084, 0.1519, 0.9336], ["O", "18f", 0.0372, 0.4054, 0.6938], ["O", "18f", 0.0369, 0.2942, 0.5241], ["O", "18f", 0.0413, 0.228, 0.7746], ["O", "18f", 0.044, 0.252, 0.2734]], "relaxed_in": "r²SCAN+U (U = 1.7 eV on Mn)", "starting_structure": "a measured one from the Crystallography Open Database"}, "values": {"filled_shells": {"Mn 3d": {"electrons_per_atom": 4.9, "centre_eV": -4.26, "lower_mark_eV": -6.6, "upper_mark_eV": -1.8}, "O 2p": {"electrons_per_atom": 5.1, "centre_eV": -4.12, "lower_mark_eV": -6.6, "upper_mark_eV": -1.7}}, "shares_within_0.3_eV_of_the_valence_band_top_percent": {"O 2p": 54, "Mn 3d": 42, "the rest": 4}, "shares_within_0.3_eV_of_the_conduction_band_bottom_percent": {"Mn 3d": 57, "O 2p": 33, "the rest": 9}, "shares_of_the_highest_filled_state_percent": {"O 2p": 58, "Mn 3d": 39, "the rest": 4}, "shares_of_the_lowest_empty_state_percent": {"Mn 3d": 58, "O 2p": 33, "the rest": 9}, "other_spins_edge_below_the_valence_band_top_eV": 1.25, "other_spins_edge_above_the_conduction_band_bottom_eV": 1.77, "top_and_bottom_have_opposite_spins": false}, "ground_state": {"method": "r²SCAN+U", "program": "our DFT code", "energy_above_hull_meV_per_atom": 64, "magnetic_order": "ferrimagnetic"}, "notes_on_the_results": {"notes": ["The remaining notes are on the crystal's structure and ground state.", "The crystal lies 64 meV per atom above another structure of this formula, a measured one (COD 9007520) in space group Pbca.", "The electrons with a U may settle in several states, and this is the lowest that a search found in this cell."]}, "run_times": {"this_property": ["Our DFT code, r²SCAN+U single point with density of states (80 atoms, 4×4×4 k-mesh, 7×7×7 k-mesh for the density of states, spin-polarised): 13 min on 16 vCPUs (AMD EPYC)."]}}